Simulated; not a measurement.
{"formula": "Mg8Ru", "space_group": "I4/mmm", "property": "Bader charges", "method": {"name": "r²SCAN, with Bader's analysis of the density", "program": "our DFT code", "known_error": "In our tests on over 100 crystals, our DFT code's and VASP's mean charges of an element differed by 0.01 e in the median, and by about 0.3 e at most, in perchlorates, where our DFT code's match a calculation with all the electrons."}, "notes": ["A Bader charge is not an oxidation state: in a salt it's usually smaller, and in an alloy it also counts how the atoms share the space.", "Our own script averages the atoms' charges, and gives any maximum of the density on a bond between two like atoms of a non-metal or metalloid to those atoms.", "Electrons between the atoms, as in an electride, count as an atom's unless the density has a maximum there."], "caution": "Some of these results are doubtful; see the notes after them.", "structure": {"cell": {"a": 10.185, "c": 3.505}, "sites": [["Mg", "8h", 0.3522, 0.3522, 0], ["Mg", "8i", 0.3293, 0, 0], ["Ru", "2a", 0, 0, 0]], "relaxed_in": "r²SCAN", "starting_structure": "a calculated one from the Alexandria database"}, "values": {"mean_charges_e": {"Mg": null, "Ru": -5.9}, "mean_basin_volumes_Å3": {"Mg": 12.8, "Ru": 65.5}, "electrons_outside_the_atoms_per_formula_unit": null}, "ground_state": {"method": "r²SCAN", "program": "our DFT code", "energy_above_hull_meV_per_atom": 47, "magnetic_order": "none"}, "notes_on_the_results": {"notes": ["The density has maxima away from the nuclei, whose 1.40 electrons per formula unit belong to no atom.", "Some are so faint that a small change of the density could remove them. Mg has +0.91 e with them and about +0.74 without, so its charge is not settled.", "The basins leave out 8% of the cell, where the density is under 0.001 electrons per bohr³ or belongs to no atom.", "The remaining notes are on the crystal's structure and ground state.", "The crystal's relaxation moved far from the starting structure."]}, "run_times": {"this_property": ["Our DFT code, r²SCAN single point with Bader charges (9 atoms, 648 k-points): 63 s on 4 vCPUs (Intel Xeon)."]}}